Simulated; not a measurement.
{"formula": "Ag3CrF6", "space_group": "R-3c", "property": "refractive index and optical absorption", "method": {"name": "r²SCAN+U by independent particles, moved to HSE06's gap, without excitons, local fields, phonons or spin–orbit coupling", "program": "dft", "known_error": "We have no test on magnets, and in our tests on 54 other crystals with direct gaps over 1.2 eV, it missed the refractive index measured below the gap by 3% on average."}, "notes": ["In a magnet one shift for all transitions is crude, and those within an ion's own shell, which colour many such crystals, are missing.", "The onsets share the error of HSE06's gap. In our tests on 44 magnetic insulators of 3d metals, HSE06 missed the measured gap, mostly an edge of absorption, by 0.7 eV on average, and was usually too wide.", "The remaining notes are on the crystal's structure and ground state.", "In our tests on five chlorides and bromides, the gap in r²SCAN with a U was up to 1.5 eV too narrow. We have tested no fluoride, whose gap may be several eV too narrow.", "r²SCAN+U can choose the wrong magnetic order, or give one to a crystal that really has none."], "caution": "The crystal's structure or ground state is in some doubt; see the notes after the results.", "structure": {"cell": {"a": 9.554, "c": 11.011}, "sites": [["Ag", "18e", 0.3476, 0, 0.25], ["Cr", "6b", 0, 0, 0], ["F", "36f", 0.0312, 0.1807, 0.4038]], "relaxed_in": "r²SCAN+U (U = 1 eV on Cr)", "starting_structure": "a calculated one from the Alexandria database"}, "values": {"refractive_index_at_long_wavelengths": 1.67, "electronic_permittivity": 2.79, "refractive_index_at_589_nm": 1.69, "refractive_index_at_589_nm_by_polarisation": {"across c": 1.7, "along c": 1.68}, "birefringence_at_long_wavelengths": 0.022, "birefringence_at_589_nm": 0.024, "abbe_number": 39, "onset_of_direct_absorption_at_1_per_μm_eV": 4.32, "onset_above_band_gap_eV": 0.77, "onset_of_direct_absorption_at_10_per_μm_eV": 5.48, "direct_absorption_at_589_nm_per_μm": 0, "efficiency_of_an_ideal_solar_cell_0.5_μm_thick_by_direct_absorption_percent": 0.1}, "ground_state": {"method": "r²SCAN+U", "program": "dft", "energy_above_hull_meV_per_atom": 26, "magnetic_order": "ferromagnetic", "kind_of_order_is_decided_in_this_method": false}, "notes_on_the_results": {"notes": ["Every transition is moved up by 1.56 eV, which makes the least direct gap 3.55 eV, as in HSE06. That is also its band gap.", "The transition across r²SCAN+U's least direct gap, at Γ, is forbidden or nearly so: its Kane energy 2|p|²/m is under 0.01 eV. No transition at that point up to 3.0 eV higher has a mean Kane energy of 1 eV.", "Direct absorption that is under 1 per μm, but can still matter in a thick piece, begins at the least direct gap of 3.55 eV.", "Some polarisation reaches 1 per μm at 4.23 eV, and at 4.52 eV all of them do, a spread of 0.28 eV. By axis, it is first reached at 4.23 eV across c and 4.52 eV along c.", "Up to 11 eV, the mean ε₂, smoothed, has peaks of 1.4 at 6.0 eV, 1.6 at 7.5 eV, 1.9 at 8.9 eV and 3.3 at 10.0 eV.", "The remaining notes are on the crystal's structure and ground state.", "The magnetic order is undecided, since the lowest states are too close to rank with confidence.", "The gap depends on the order: in r²SCAN+U and on the same k-points, another state, with opposed spins and no net moment, has a gap that is 0.06 eV wider."]}, "run_times": {"this_property": ["HSE06 single point (20 atoms, 32 k-points, spin-polarised): 40 s on 16 vCPUs (AMD EPYC).", "r²SCAN+U single point with independent-particle optics, 2 runs (20 atoms, 128 k-points, spin-polarised): 36 s (1 k-point for the optics, 39 empty bands) and 10 min (72 empty bands) on 16 vCPUs (AMD EPYC).", "Together these used 3.0 vCPU-hours."]}}